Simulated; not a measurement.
{"formula": "Ti2Co2Pt", "space_group": "P4/mbm", "property": "magnetic ground state among collinear orders", "method": {"name": "r²SCAN", "program": "dft", "known_error": "On metals of V to Ni other than oxides and halides in our tests, it told rightly whether a magnet has a net moment or is an antiferromagnet in 82 of 96, made strong magnets' net moments 14% too large on average, and gave moments to 13 of 22 that have no magnetic order. Its competing phases and elements may have used any of our builds. Put on one zero, their energies agreed within 0.13 meV per atom in nine of ten, but about one magnetic run in fifty ended in another state."}, "notes": ["The moments are spins alone, and a site's is that within a sphere whose radius is about 0.4 of its atom's shortest bond.", "The values with spin–orbit coupling rest on a further run, with no atom moved and the spins started along c. All the others leave it out.", "r²SCAN puts the magnetic metals Cr, Fe and Co too low in energy beside many of their compounds, so one that has been made can seem unstable, most of all where that element is among its competing phases.", "Plain r²SCAN's moments in the antiferromagnetic metals that we tested were about right where the measured ones are large, but 1 to 2 μB too high where those are about 2 μB or less. Plain r²SCAN also gives moments, small or large, to many metals that have no magnetic order."], "caution": "Some of these results are doubtful; see the notes after them.", "structure": {"cell": {"a": 6.752, "c": 2.948}, "sites": [["Ti", "4g", 0.1801, 0.6801, 0], ["Co", "4h", 0.3793, 0.8793, 0.5], ["Pt", "2b", 0, 0, 0.5]], "relaxed_in": "r²SCAN", "starting_structure": "a calculated one from the Alexandria database"}, "values": {"magnetic_order": "antiferromagnetic", "kind_of_order_is_decided_in_this_method": true, "net_moment_μB_per_formula_unit": 0.0, "site_moments_μB": {"Co": [1.07, -1.07]}, "with_spin_orbit": {"sizes_of_spin_moments_μB": {"Co": 1.07}}, "without_it_on_the_same_k_points": {"sizes_of_spin_moments_μB": {"Co": 1.07}}, "list_of_orders": [{"order": "the ground state's order (spins opposed in none of the Co–Co pairs at 2.30 Å, none at 2.96 Å and all at 3.80 Å)", "energy_meV_per_magnetic_atom": -10.4}, {"order": "parallel spins", "energy_meV_per_magnetic_atom": 0}, {"order": "spins opposed in none of the Co–Co pairs at 2.30 Å, none at 2.96 Å and half at 3.80 Å", "energy_meV_per_magnetic_atom": 1.7}, {"order": "spins opposed in none of the Co–Co pairs at 2.30 Å, all at 2.96 Å and none at 3.80 Å", "energy_meV_per_magnetic_atom": 34}, {"order": "spins opposed in all of the Co–Co pairs at 2.30 Å, none at 2.96 Å and half at 3.80 Å (0.7 μB on Co)", "energy_meV_per_magnetic_atom": 99}]}, "ground_state": {"method": "r²SCAN", "program": "dft", "energy_above_hull_meV_per_atom": 77}, "notes_on_the_results": {"notes": ["By their coarse meshes of k-points, the list's energies can be several meV off.", "Spins are parallel out to 3.74 Å, and opposed in all of the Co–Co pairs at 3.80 Å and in all at 4.81 Å. The spins form (100) layers 1.7 Å apart, two up and two down.", "This is the lowest state found from 12 collinear starts. The list's distances and energies, per Co, are from rougher runs with fewer k-points, on the structure relaxed from parallel spins. With the two compared states relaxed and with the full k-points, this state lies 10.9 meV per Co below parallel spins. The list leaves out further states, from +47 up."]}}